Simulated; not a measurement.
{"formula": "Ba2CaTe3", "space_group": "P-3m1", "property": "point defect", "of": {"defect": "I on Te's site", "site": ["Te", "2d", "1/3", "2/3", 0.8551]}, "method": {"name": "HSE06 supercell at one k-point, with the atoms held where r²SCAN+rVV10 left them after a search in PBEsol, and corrected for its size", "program": "VASP 6.6.1, with our DFT code for the band gap and the permittivities, and pydefect 0.10.1 for the correction"}, "notes": ["Charges from +1 to −3 were calculated, in a supercell of 48 atoms whose images lie 9.6 Å apart. There, at one mean-value k-point, away from Γ, VASP relaxed 20 defect structures with PBEsol, and then, with r²SCAN+rVV10, the best at each charge that the defect held. A relaxation stops, often at its first step in the second functional, once it is predicted to gain under 4 meV more in the first or 8 meV in the second, and that gain is counted. One that runs out of steps may have up to 50 meV left. The size correction (after Kumagai and Oba) uses a static permittivity of 11.4 to 11.5 by axis. Of two sites it is on the one that is lowest at a charge of +1, by 0.00 eV in PBEsol. Its other charges were started only there, and on another site its levels may differ.", "Only the nearest neighbours are listed, so longer bonds may be left out.", "A shallow level's depth isn't the hybrid's own, since the model takes its mass and permittivity from the study in r²SCAN.", "The remaining notes are on the crystal's structure and ground state.", "The gap in r²SCAN+rVV10 is typically 20 to 30% too narrow, by our tests.", "With spin–orbit coupling a gap in r²SCAN+rVV10 is usually too narrow, so it needn't be nearer the real one than the gap without."], "caution": "Some of these results are doubtful; see the notes after them.", "structure": {"cell": {"a": 4.797, "c": 11.804}, "sites": [["Ba", "2d", "1/3", "2/3", 0.3227], ["Ca", "1a", 0, 0, 0], ["Te", "1b", 0, 0, 0.5], ["Te", "2d", "1/3", "2/3", 0.8551]], "relaxed_in": "r²SCAN+rVV10", "starting_structure": "a calculated one from the Open Quantum Materials Database"}, "values": {"host_band_gap_eV": 2.18, "stable_charges": [1, 0], "transition_levels": [{"charges": "+1/0", "above_valence_band_eV": 2.14, "below_conduction_band_eV": 0.04, "kind": "shallow donor"}]}, "ground_state": {"method": "r²SCAN+rVV10", "program": "our DFT code", "energy_above_hull_meV_per_atom": 24, "magnetic_order": "none"}, "notes_on_the_results": {"notes": ["VASP then ran HSE06 on three of the defect's structures and on the perfect cell, with the atoms held. Those are the states that were stable in r²SCAN or might become so, and the hybrid hasn't tested any other charge. The valence-band top is the perfect cell's highest level, moved by r²SCAN's step from its k-point to the true top, and the gap of 2.2 eV is HSE06's by our DFT code. These values leave out spin–orbit coupling, which narrows the ground state's gap by 0.24 eV.", "As the Fermi level rises through the gap, the defect's charge goes from +1 to 0. (+1/0) is shallow: no deeper state of its electron was found, and a hydrogen-like model with a calculated band mass of 0.36 free-electron masses binds it by roughly 0.038 eV. No negative state was found to be stable in the gap (though the crossing (+1/−1) lies only 0.14 eV inside the conduction band).", "Counting from the valence-band top, the study from r²SCAN+rVV10's energies, in the same gap, has (+1/0) shallow, about 0.038 eV from the conduction-band bottom by a hydrogen-like model.", "At a charge of +1, it has 3 Ca at 3.39 to 3.43 Å and 3 Ba at 3.57 Å, where Te had 3 Ca at 3.26 Å and 3 Ba at 3.47 Å.", "At a charge of −1 the extra electrons spread widely from each of the search's usual starting structures that settled in PBEsol, whose conduction band lies too low. So four distorted starting structures were relaxed again at a k-point where that band lies 0.68 eV higher. None gave a settled structure with those electrons localised in the gap. A DX centre isn't ruled out."], "on_the_method": {"known_error": "Twenty donors' levels were 0.13 eV from measured ones on average, but the eight deeper than 0.1 eV were 0.3 off and the worst 1.2."}}, "run_times": {"this_property": ["Our DFT code, r²SCAN single point, 2 runs (6 atoms): 6 s (50 k-points) and 13 s (243 k-points) on 4 vCPUs (AMD EPYC).", "Our DFT code, r²SCAN single point with band energies, 2 runs (6 atoms, 50 k-points): 10 s (bands at 20 k-points) and 15 s (bands at 52 k-points) on 4 vCPUs (AMD EPYC).", "Our DFT code, HSE06 single point with band energies (6 atoms, 50 k-points, bands at 1 k-point): 29 s on 16 vCPUs (AMD EPYC).", "Our DFT code, r²SCAN single point with band energies (6 atoms, 72 k-points, bands at 4 k-points): 6 s on 4 vCPUs (AMD EPYC).", "Our DFT code, r²SCAN DFPT Γ-point phonons, permittivity and Born charges with their ground state (6 atoms, 72 k-points, further k-points of its own for the field's response): 21 s on 16 vCPUs (AMD EPYC).", "pydefect, finite-size charge corrections, 23 runs: 2 to 4 s each on 4 vCPUs (AMD EPYC), summing to 59 s.", "Its runs, timed or not, include those on the perfect crystal, and the semilocal search for the defect's structures."]}}